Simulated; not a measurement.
{"formula": "CuFe2O4", "space_group": "Imma", "property": "the electronic and static permittivities, Born charges and optical vibrations at Γ", "method": {"name": "the dielectric response, starting from the crystal as relaxed in r²SCAN0", "program": "our DFT code", "run_in": "r²SCAN, with HSE06's ε∞", "as_run": ["A magnet's response isn't set up here in r²SCAN0, so the crystal was relaxed again in r²SCAN. Its cell is then 0.7% larger, and its gap on the k-mesh is 0.58 eV."], "in_general": "Perturbation theory gives the electronic permittivity and, except in most magnets, the Born charges. Where it can't take the ground state's functional, another stands in. Harmonic vibrations give the ions' part. Against measurements, r²SCAN's electronic permittivity was typically 5% off (HSE06's 2%), at worst 31% high or 66% low, and the top frequency 3%. Across 120 crystals, r²SCAN's static permittivity was typically 4% off below 20, and 21% above. Our DFT code gives the electrons' response and force constants. A repeat uses VASP. Our own scripts take slopes where runs give only forces or Berry phases, impose symmetry and sum rules, find the modes, and apply Gonze and Lee's formulas.", "caveats": ["Our DFT code calculated the vibrations at Γ and the Born charges in r²SCAN, from the forces and the Berry phases with atoms moved, for the relaxed crystal, in its magnetic order. Perturbation theory here doesn't take that functional with spin, so the electronic permittivity is HSE06's, on the same structure. In our tests HSE06's electronic permittivity was 5% below the measured one in MnO, and 7 to 25% below PBEsol+U's in four oxides.", "CuFe₂O₄ is a mostly inverse spinel, cubic when quenched and tetragonal when cooled slowly, with Cu and Fe mixed on the octahedral sites. This is an ordered model of the wholly inverse one, in Imma."]}, "notes": ["A magnet's response isn't set up here in r²SCAN0, so the crystal was relaxed again in r²SCAN. Its cell is then 0.7% larger, and its gap on the k-mesh is 0.58 eV.", "Our DFT code calculated the vibrations at Γ and the Born charges in r²SCAN, from the forces and the Berry phases with atoms moved, for the relaxed crystal, in its magnetic order. Perturbation theory here doesn't take that functional with spin, so the electronic permittivity is HSE06's, on the same structure. In our tests HSE06's electronic permittivity was 5% below the measured one in MnO, and 7 to 25% below PBEsol+U's in four oxides."], "structure": {"cell": {"a": 5.794, "b": 5.743, "c": 8.741}, "sites": [["Cu", "4a", 0, 0, 0], ["Fe", "4c", 0.25, 0.25, 0.25], ["Fe", "4e", 0, 0.25, 0.6103], ["O", "8h", 0, 0.014, 0.2653], ["O", "8i", 0.232, 0.25, 0.0152]], "relaxed_in": "r²SCAN0", "starting_structure": "a guess, made by putting its elements into the structure of NiFe2O4 from the Materials Project"}, "values": {"electronic_permittivity": "5.46 (in HSE06, on the structure from r²SCAN)", "static_permittivity": 18.3, "refractive_index": "2.337 (in HSE06, on the structure from r²SCAN)", "birefringence": "0.161 (in HSE06, on the structure from r²SCAN)", "lowest_optical_vibration_at_Γ_in_cm⁻¹": "108 (in r²SCAN)", "highest_vibration_at_Γ_without_the_longitudinal_shift_in_cm⁻¹": "669 (in r²SCAN)", "highest_vibration_at_Γ_with_the_longitudinal_shift_in_cm⁻¹": 731}, "notes_on_the_results": {"notes": ["Electronic permittivity ε∞, with the ions held: 5.60 along a, 5.76 along b and 5.02 along c, with a mean of 5.46. Well below the gap and above the vibrations, the mean gives a refractive index of 2.337, and the birefringence is 0.161.", "Born charges in e, as means over directions: Cu +1.94 (principal values +1.30, +1.99 and +2.53), Fe1 +4.31 (principal values +3.71, +3.87 and +5.35), Fe2 +3.36, O1 −2.64 (principal values −3.74, −2.70 and −1.48), O2 −2.16 (principal values −3.06, −1.76 and −1.66).", "Static permittivity, with the ions free and the cell held: 24.2 along a, 12.9 along b and 17.6 along c, with a mean of 18.3. Of the 12.8 that the ions add to the mean, 3.31 comes from the vibration at 281 cm⁻¹ (kinetic energy 63% O, 19% Fe and 18% Cu), 2.71 from that at 261 cm⁻¹ (62% O, 28% Fe and 10% Cu) and 1.11 from that at 314 cm⁻¹ (55% Fe, 32% O and 12% Cu). The lowest vibration that adds 0.1 or more is at 120 cm⁻¹ (79% Fe and 17% Cu), and adds 0.79. The polar vibrations' mean frequency, weighted by what each adds and taken over inverse squares, is 250 cm⁻¹.", "Optical vibrations at Γ, without the longitudinal shift, run from 108 to 669 cm⁻¹, and number 39. The lowest one's kinetic energy is 81% Cu and 14% Fe, and the highest one's 99% O. With the field that a long polar wave brings, the highest frequency in any direction is 731 cm⁻¹, and that vibration's kinetic energy is 78% O and 20% Fe.", "For comparison, the crystal was relaxed again and calculated wholly in PBEsol, with a U of 7 eV on Cu and 3.5 eV on Fe. Its volume there is 0.7% larger. That gives a mean electronic permittivity of 7.59 and a static one of 17.6, with the lowest vibration at 105 cm⁻¹."]}, "run_times": {"this_calculation": ["Our DFT code, r²SCAN single point, 2 runs (14 atoms, spin-polarised): 6 s (72 k-points) and 19 s (245 k-points) on 4 vCPUs (AMD EPYC).", "Our DFT code, r²SCAN single point (14 atoms, 384 k-points, spin-polarised): 15 s on 16 vCPUs (Intel Xeon).", "Our DFT code, r²SCAN relaxation (14 atoms, 5×5×5 k-mesh, spin-polarised, 6 steps): 13 s on 16 vCPUs (Intel Xeon).", "Our DFT code, r²SCAN single point with band energies, 2 runs (14 atoms, 245 k-points, spin-polarised): 9 s (bands at 19 k-points) and 11 s (bands at 143 k-points) on 16 vCPUs (AMD EPYC).", "Our DFT code, r²SCAN finite-difference Γ-point phonons with their ground state (14 atoms, 245 k-points, spin-polarised): 10 min on 16 vCPUs (Intel Xeon).", "Our DFT code, r²SCAN single point with Berry-phase polarisation, 16 runs (14 atoms, 7×7×7 k-mesh, spin-polarised): 56 s to 3.3 min each on 16 vCPUs, summing to 29 min.", "Our DFT code, HSE06 single point (14 atoms, 72 k-points, spin-polarised): 56 s on 16 vCPUs (Intel Xeon).", "Our DFT code, HSE06 DFPT permittivity and Born charges with their ground state (14 atoms, 72 k-points, spin-polarised): 3.3 h on 32 vCPUs (AMD EPYC).", "Our DFT code, PBEsol+U single point, 5 runs (14 atoms, spin-polarised): from 6 s (72 k-points) to 37 s (245 k-points) on 4 vCPUs, summing to 80 s.", "Our DFT code, PBEsol+U search for the lowest filling of the orbitals, 2 runs (14 atoms, 16 k-points, spin-polarised, light settings): 4 to 13 s each on 4 vCPUs.", "Our DFT code, PBEsol+U relaxation (14 atoms, 72 k-points, spin-polarised, 5 steps): 11 s on 4 vCPUs (AMD EPYC).", "Our DFT code, PBEsol+U single point with band energies (14 atoms, 245 k-points, bands at 94 k-points, spin-polarised): 13 s on 16 vCPUs (Intel Xeon).", "Our DFT code, PBEsol+U single point with band energies, 2 runs (14 atoms, 245 k-points, spin-polarised): 23 s (bands at 15 k-points) and 28 s (bands at 12 k-points) on 4 vCPUs (Intel Xeon).", "Our DFT code, PBEsol+U DFPT Γ-point phonons, permittivity and Born charges with their ground state (14 atoms, 5×5×5 k-mesh, 6×6×6 k-mesh for the field's response in a reduced basis, spin-polarised): 4.9 min on 16 vCPUs (AMD EPYC).", "Together these used 118 vCPU-hours."]}}